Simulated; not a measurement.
{"formula": "MnGe6Se8", "space_group": "R-3", "property": "band gap and magnetic moments under pressure", "method": {"name": "r²SCAN+rVV10, from cells of slightly less and more volume with the shape and atoms relaxed, at 0 K", "program": "dft", "known_error": "In our tests of r²SCAN on nine mostly stiff crystals without moments, the gap's dE/d ln V was on average 1.0 eV from the measured one and its dE/dP 7 meV per GPa, though a soft crystal's error per GPa can be many times that, and those tests say nothing of a magnet's slopes."}, "notes": ["Its molecules, chains or layers are only weakly bound to one another, so the modulus, and any slope per GPa, is rough.", "The remaining notes are on the crystal's structure and ground state.", "r²SCAN+rVV10 can choose the wrong magnetic order, or give one to a crystal that really has none."], "caution": "The crystal's structure or ground state is in some doubt; see the notes after the results.", "structure": {"cell": {"a": 9.077, "c": 15.545}, "sites": [["Mn", "3a", 0, 0, 0], ["Ge", "18f", 0.0018, 0.2446, 0.366], ["Se", "6c", 0, 0, 0.2862], ["Se", "18f", 0.03, 0.7823, 0.0904]], "relaxed_in": "r²SCAN+rVV10", "starting_structure": "a calculated one from the Alexandria database"}, "values": {"gap_slope_with_pressure_meV_per_GPa": -165, "gap_slope_with_log_volume_eV": 3.75, "least_direct_gap_slope_with_log_volume_eV": 3.35, "log_moment_slope_with_log_volume": -0.09, "hydrostatic_bulk_modulus_GPa": 22.7}, "ground_state": {"method": "r²SCAN+rVV10", "program": "dft", "energy_above_hull_meV_per_atom": 110, "band_gap_eV": 0.14, "magnetic_order": "ferromagnetic"}, "notes_on_the_results": {"notes": ["With 1% less and more volume (steps of 0.01 in ln V), and the shape and atoms relaxed, in the same magnetic order, the pressure changes by +0.24 and −0.22 GPa, which is a bulk modulus of 22.7 GPa. Each 1% of volume changes a by 0.13% and c by 0.74%.", "The r²SCAN+rVV10 gap changes by −39 meV when squeezed and by +36 meV when stretched, so dE/d ln V is 3.75 eV and dE/dP is −165.0 meV per GPa.", "The least direct gap changes by −35 meV when squeezed and by +32 meV when stretched, so its dE/d ln V is 3.35 eV and its dE/dP is −147.3 meV per GPa.", "The integral of the spin density's size, which is 0.31 μB per atom, changes by +0.11% when squeezed and by −0.06% when stretched, so d ln m/d ln V is −0.09. The net moment doesn't change.", "The remaining notes are on the crystal's structure and ground state.", "Calculated moments can open a gap as narrow as this crystal's in one that is really a metal, as r²SCAN's do in TaSe₂, though a real gap may also be wider."]}, "run_times": {"this_property": ["r²SCAN+rVV10 relaxation in a fixed cell, 5 runs (15 atoms, 5×5×5 k-mesh, spin-polarised): from 15 s (1 step) to 46 s (5 steps) on 16 vCPUs (AMD EPYC), summing to 2.5 min.", "r²SCAN+rVV10 single point with band energies, 3 runs (15 atoms, 5×5×5 k-mesh, bands at 73 k-points, spin-polarised): 24 to 31 s each on 16 vCPUs (AMD EPYC), summing to 86 s.", "Together these used 63 vCPU-minutes."]}}